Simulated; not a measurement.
{"formula": "ZnSb", "space_group": "P-1", "property": "plasma frequency and Fermi velocity", "method": {"name": "r²SCAN+rVV10", "program": "The DFT code and BoltzTraP2 26.3.1", "known_error": "In our tests on 28 metals, its plasma frequencies missed the measured ones by 13% in the median and were mostly too high, most of all in the magnets Fe and FeSn, at 1.7 and 2.6 times the measured."}, "caution": "Some of these results are doubtful; see the notes after them.", "structure": {"cell": {"a": 4.459, "b": 4.479, "c": 6.318, "alpha": 107.92, "beta": 91.11, "gamma": 119.16}, "sites": [["Zn", "2i", 0.2132, 0.0679, 0.1856], ["Sb", "2i", 0.1009, 0.5434, 0.7299]], "relaxed_in": "r²SCAN+rVV10", "starting_structure": "a calculated one from the Alexandria database"}, "values": {"plasma_frequency_eV": null, "rms_fermi_velocity_1e5_m_per_s": null, "resistivity_times_mean_free_path_1e-16_ohm_m2": null}, "ground_state": {"method": "r²SCAN+rVV10", "program": "dft", "energy_above_hull_meV_per_atom": 27, "magnetic_order": "none"}, "notes_on_the_results": {"notes": ["The sums over the Fermi surface are at 300 K, without spin–orbit coupling. The plasma frequency is Drude's, unscreened. All electrons are taken to have one mean free path λ, which isn't calculated. Correlations that make electrons heavier are left out. The figures below failed a check, so they are only a guide, and aren't given as values.", "The plasma frequency is 2.41 eV at 5° from c, 1.31 at 15° from [110] and 0.89 at 12° from [1−10], with a root mean square of 1.66. The root-mean-square velocity is 5.72 × 10⁵ m/s. On their own k-mesh, these sums have 0.083 states per eV and atom at the Fermi level.", "The resistivity times λ is 62.6 × 10⁻¹⁶ Ω m² at 7° from c, 142 at 19° from the normal to the bc plane and 288 at 14° from [1−10], with a harmonic mean of 113.", "These figures aren't settled: between the two densest k-meshes that were used, the lowest, the middle and the highest plasma frequency differ by 0.04, 0.06 and 0.21 eV, and their root mean square by 7%.", "A check of the slopes at some points suggests that the interpolation makes the plasma frequency about 5% too low.", "The remaining notes are on the crystal's structure and ground state.", "The crystal lies 27 meV per atom above another structure of this formula, a measured one (COD 9008882) in space group Pbca."]}, "run_times": {"this_property": ["r²SCAN+rVV10 single point with band energies, 8 runs (4 atoms, 486 k-points): from 8 s (bands at 320 k-points) to 25 s (bands at 4,206 k-points) on 16 vCPUs, summing to 1.9 min.", "BoltzTraP2, band interpolation and Boltzmann transport, 3 runs (4 atoms, 3 bands): from 5 s (386 irreducible k-points) to 51 s (2,942 irreducible k-points) on 4 vCPUs (AMD EPYC), summing to 62 s.", "BoltzTraP2, band interpolation and Boltzmann transport (4 atoms, 3 bands, 8,411 irreducible k-points): 2.6 min on 32 vCPUs (AMD EPYC).", "Together these used 2.0 vCPU-hours."]}}